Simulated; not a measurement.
{"formula": "Sr3NiInO6", "space_group": "C2/c", "property": "electric field gradients and quadrupole couplings", "method": {"name": "r²SCAN+U (U = 2.4 eV on Ni)", "program": "our DFT code", "known_error": "In our tests on 74 crystals, none a known magnet or with a U, 83 quadrupole couplings lay typically 10% from the measured ones, but small ones can be far off, and in four salts with nearly degenerate d orbitals Fe's Mössbauer splittings were mostly 1.6 to 3 times too large."}, "notes": ["The gradients are for atoms at rest. Vzz is the tensor's principal value of largest size. A coupling is the size of eQVzz/h, for the isotope's tabulated quadrupole moment Q (Stone, IAEA, INDC(NDS)-0833, 2021). A site's number counts its element's sites in the structure's order.", "Spin–orbit coupling is left out, which can move the gradients at and beside In. In our tests it moved some heavy elements' by next to nothing, and Bi's in Bi₂Se₃ by over half.", "The gradient at Ni is less sure than the known error says. In our repeats of gradients over 0.3 × 10²¹ V/m² that passed our other checks, our DFT code's and VASP's sizes differed by over a quarter at 17 of 48 sites of Ni and 12 of 44 of Ir, against 4% of all others.", "The gradients are those of the magnetic state, whose order, uneven filling of the orbitals or slight distortion can give a site a gradient or an asymmetry that the structure's symmetry forbids. Where it makes a site's atoms differ, the largest is given. An NQR line leaves out the hyperfine field of that order, which would split it.", "The remaining notes are on the crystal's structure and ground state.", "In our tests on oxides, the gap in r²SCAN with a U missed measured ones by 0.5 eV on average, and was about as often too wide as too narrow.", "r²SCAN+U can choose the wrong magnetic order, or give one to a crystal that really has none.", "With a U, an order of the d orbitals can distort a crystal far more than it really does."], "caution": "Some of these results are doubtful; see the notes after them.", "values": {"sites": {"Sr1": {"Vzz_1e21_V_per_m2": -4.27, "asymmetry": 0.65, "isotope": "87Sr", "quadrupole_coupling_size_MHz": 31.5, "highest_NQR_line_MHz": 5.07}, "Sr2": {"Vzz_1e21_V_per_m2": 7.23, "asymmetry": 0.29, "isotope": "87Sr", "quadrupole_coupling_size_MHz": 53.3, "highest_NQR_line_MHz": 8.82}, "Ni": {"Vzz_1e21_V_per_m2": -6.38, "asymmetry": 0.25, "isotope": "61Ni", "quadrupole_coupling_size_MHz": 25.0, "highest_NQR_line_MHz": 12.6}, "In": {"Vzz_1e21_V_per_m2": -11.9, "asymmetry": 0.23, "Vzz_axis": "at 29° to its shortest bond (to O)", "isotope": "115In", "quadrupole_coupling_size_MHz": 222, "highest_NQR_line_MHz": 36.9}, "O1": {"Vzz_1e21_V_per_m2": 7.83, "asymmetry": 0.65, "isotope": "17O", "quadrupole_coupling_size_MHz": 4.85, "highest_NQR_line_MHz": 1.36}, "O2": {"Vzz_1e21_V_per_m2": 6.56, "asymmetry": 0.99, "isotope": "17O", "quadrupole_coupling_size_MHz": 4.06, "highest_NQR_line_MHz": 1.08}, "O3": {"Vzz_1e21_V_per_m2": 4.05, "asymmetry": 0.98, "isotope": "17O", "quadrupole_coupling_size_MHz": 2.51, "highest_NQR_line_MHz": 0.666}}}, "structure": {"cell": {"a": 9.063, "b": 9.616, "c": 6.85, "beta": 92.45}, "sites": [["Sr", "4e", 0, 0.1192, 0.25], ["Sr", "8f", 0.1864, 0.4333, 0.3794], ["Ni", "4c", 0.25, 0.25, 0], ["In", "4e", 0, 0.7446, 0.25], ["O", "8f", 0.0696, 0.3469, 0.0452], ["O", "8f", 0.1258, 0.0929, 0.9135], ["O", "8f", 0.2221, 0.3214, 0.7048]], "relaxed_in": "r²SCAN+U (U = 2.4 eV on Ni)", "starting_structure": "a calculated one from the Materials Project"}, "ground_state": {"method": "r²SCAN+U", "program": "our DFT code", "energy_above_hull_meV_per_atom": 0, "magnetic_order": "ferromagnetic", "kind_of_order_is_decided_in_this_method": false}, "notes_on_the_results": {"notes": ["By Löwdin's projections, In's p orbital along the axis of Vzz holds 0.45 electrons, and the two across it 0.41 each on average. These counts move charge from anions to cations, so they compare only between sites with like neighbours, and to about 0.03 electron. In our tests an imbalance of under 0.2 electron followed the gradient poorly.", "Where the asymmetry is near 1, Vzz's sign and axis say little.", "The remaining notes are on the crystal's structure and ground state.", "The crystal's relaxation began in space group R-3c with 22 atoms in the primitive cell, and didn't keep that symmetry.", "The magnetic order is undecided, since the lowest states are too close to rank with confidence.", "The gap depends on the order: in r²SCAN+U and on the same k-points, another state, with opposed spins and no net moment, has a gap that is 0.09 eV wider.", "The electrons with a U may settle in several states, and this is the lowest that a search found in this cell."]}, "run_times": {"this_property": ["Our DFT code, r²SCAN+U single point with electric field gradients (88 atoms, 80 k-points, spin-polarised): 6.8 min on 32 vCPUs (AMD EPYC).", "Our DFT code, r²SCAN+U single point (88 atoms, 80 k-points, spin-polarised): 12 min on 32 vCPUs (AMD EPYC).", "Together these used 9.9 vCPU-hours."]}}